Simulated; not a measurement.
{"material": "amorphous Ge₂₇In₁₉Te₅₄", "family": "selector and phase-change alloys", "design": {"base": "Te", "second": "In", "second_percent": 19, "third": "Ge", "third_percent": 27, "fourth": null, "fourth_percent": 0}, "nominal_atomic_percent": {"Ge": 27.0, "In": 19.0, "Te": 54.0}, "method": "One cell of this glass, which learned potentials quenched from the melt and DFT then relaxed. One cell's values scatter about the glass's. The melts were cooled under a load, which was chosen to bring six trial glasses near their measured densities. So fast a quench leaves more disorder than a real glass has, and the composition may really crystallise or unmix. The cells were relaxed in r²SCAN+rVV10 at one k-point, without spin, first by VASP and then more tightly by our DFT code, which moved this cell's atoms by up to 0.94 Å. The density, the neighbours, the spectrum and HSE06's levels are our DFT code's, of the cells as it left them. The moduli, the formation energy and any dielectric constant are VASP's, of the cells as VASP had left them. A cell counts as relaxed if no force is over 0.15 eV/Å. A learned potential proposes how the ions follow a strain or a field, and directions in which it slides are pinned. That can leave one cell's modulus a fifth too high. The moduli are Voigt's averages, an upper bound. Neighbours are counted within 0.4 Å of the sum of their covalent radii but not across four-membered rings, and their means are over the atoms. The mean bond length averages each kind of bond's median. The formation energy is from the elements' crystals and molecules, whose runs had their own cutoff and k-meshes, with no correction. The electrons' responses are plain r²SCAN's. The spectrum is our DFT code's, of independent electrons on a 2×2×2 mesh, with the empty bands raised by HSE06's shift. Tauc's line is fitted where α is 100,000 to 400,000 per cm. The index is at 1550 nm, from that spectrum alone. The index leaves out the defects' absorption, below the Tauc gap or under 0.25 eV in r²SCAN. A nearly gapless cell's index can be a fifth from the others'. In plain r²SCAN this cell's gap is 0.52 eV at Γ, but 0.03 eV on the spectrum's mesh, so a gap at Γ overstates its band gap.", "check_against_measurements": {"summary": "Against measurements on chalcogenide films and glasses, this method's mean error, and its root-mean-square error in a change, were: density 3% low and 4% (32 cases, and 1 with no value); Young's modulus 14% low and 20% (32 cases); index 7% high and 11% (18 cases); dielectric constant κ 4% high and 24% (8 cases, and 2 with no value); Tauc gap 22% low and 29% (27 cases). Over amorphous materials of all sorts, they were 1% high and 2% for 50 bond lengths, and 1% high and 13% for 53 coordination numbers. Between like materials the Tauc gap did no better than predicting no change. There were too few cases to judge dielectric constant κ. No formation energy or thermal conductivity was compared. The check didn't have our DFT code's relaxation, spectra and levels, so the errors with those are untested.", "properties": {"density": {"bar": "met", "least_change_taken_as_resolved": "10%"}, "Young's modulus": {"bar": "missed, with an error in a change of 20%, against a bar of 13% and 44% for predicting no change", "least_change_taken_as_resolved": "22%"}, "refractive index": {"bar": "missed, with an error in a change of 11%, against a bar of 3.5% and 22% for predicting no change", "least_change_taken_as_resolved": "13%"}, "mean bond length": {"bar": "missed, with an error in a change of 2.7% among films, against a bar of 2% and 22% for predicting no change", "least_change_taken_as_resolved": "4%"}, "mean coordination number": {"bar": "missed, with an error in a change of 13% (15% among films), against a bar of 10% and 69% for predicting no change", "least_change_taken_as_resolved": "17%"}}, "failed": {"Tauc gap, between like materials": "an error in a change of 29%, against a bar of 9% and 24% for predicting no change"}}, "atoms_in_the_cell": {"Ge": 26, "In": 18, "Te": 52}, "density_g_per_cm3": 5.77, "youngs_modulus_gpa": null, "mean_coordination": 3.146, "mean_bond_length_angstrom": 2.766, "formation_energy_ev_per_atom": -0.119, "refractive_index": 4.351, "tauc_gap_ev": 0.519, "bulk_modulus_gpa": null, "shear_modulus_gpa": null, "hse06_gap_between_levels_at_gamma_ev": 0.673, "failures": ["It gave no response to a field. As VASP had left it, its gap in r²SCAN is under 0.25 eV, which is too narrow for a finite field."], "structure_from_the_learned_potential": {"cubic_cell_side_angstrom": 14.517, "positions_angstrom": {"Ge": [[6.083, 2.099, 11.661], [12.275, 8.922, 4.567], [2.054, 7.281, 3.871], [2.888, 9.097, 10.987], [0.201, 14.271, 0.517], [11.81, 4.96, 12.612], [4.905, 5.775, 12.154], [0.05, 10.722, 2.656], [7.436, 2.826, 5.274], [9.204, 4.723, 9.984], [9.987, 5.479, 3.276], [11.65, 3.698, 3.675], [5.201, 1.435, 8.297], [11.567, 2.174, 5.751], [10.526, 12.54, 10.237], [8.106, 9.646, 2.814], [10.06, 2.263, 10.359], [10.403, 10.387, 3.805], [13.011, 7.425, 2.734], [9.459, 6.292, 5.538], [14.23, 12.344, 10.96], [8.411, 1.247, 11.935], [1.6, 0.513, 3.887], [11.871, 0.23, 1.94], [5.325, 9.1, 13.76], [2.286, 5.924, 9.156]], "In": [[14.415, 3.772, 1.231], [4.668, 10.868, 1.474], [7.476, 12.813, 13.694], [2.153, 2.895, 12.485], [7.531, 7.014, 10.227], [13.517, 1.901, 9.198], [7.803, 1.884, 2.379], [5.99, 6.844, 3.683], [5.898, 12.893, 5.63], [13.11, 12.944, 6.843], [0.538, 8.828, 8.267], [4.29, 9.364, 7.186], [9.794, 9.629, 7.47], [4.142, 3.505, 4.039], [11.503, 8.481, 10.724], [11.275, 10.756, 13.972], [3.398, 12.481, 12.471], [2.856, 1.035, 7.126]], "Te": [[12.827, 10.418, 9.073], [3.238, 7.512, 13.468], [12.617, 8.473, 13.242], [7.735, 8.203, 6.101], [1.22, 0.11, 12.538], [5.655, 4.657, 6.091], [2.398, 10.861, 8.604], [12.06, 11.647, 2.106], [6.92, 12.077, 3.088], [0.454, 4.989, 13.352], [8.997, 0.615, 14.414], [8.954, 4.4, 12.684], [4.902, 13.593, 0.017], [7.292, 0.549, 6.971], [1.793, 1.75, 1.406], [5.222, 1.131, 3.04], [3.92, 9.218, 4.332], [1.412, 6.572, 6.773], [5.362, 10.574, 11.548], [1.739, 2.886, 5.364], [13.389, 0.291, 4.282], [3.507, 5.573, 2.236], [8.534, 10.329, 0.029], [13.264, 3.73, 7.182], [6.523, 10.993, 7.608], [11.775, 5.791, 9.966], [1.166, 10.741, 12.659], [4.794, 3.33, 13.636], [10.988, 0.267, 8.692], [4.587, 0.217, 10.59], [1.866, 12.439, 1.891], [11.715, 2.937, 1.159], [11.686, 7.401, 6.609], [7.995, 13.308, 10.91], [0.606, 8.385, 1.479], [9.714, 0.331, 3.669], [12.295, 2.363, 11.805], [8.986, 9.595, 10.194], [0.882, 14.406, 8.764], [10.837, 7.07, 1.373], [7.84, 4.693, 2.062], [3.115, 13.12, 5.686], [9.414, 3.981, 6.792], [4.663, 7.22, 9.15], [0.642, 7.264, 10.656], [14.38, 10.297, 5.289], [2.154, 3.387, 9.645], [7.061, 7.068, 13.245], [13.936, 5.164, 3.737], [10.165, 11.939, 5.899], [11.976, 13.043, 12.514], [6.161, 3.585, 9.514]]}}, "structure_relaxed_by_dft": {"cubic_cell_side_angstrom": 14.498, "positions_angstrom": {"Ge": [[6.022, 2.01, 11.735], [12.274, 8.839, 4.635], [2.498, 7.615, 3.226], [2.702, 9.079, 10.823], [0.468, 0.105, 0.503], [11.896, 4.928, 12.721], [4.718, 5.711, 12.09], [13.972, 11.757, 3.144], [7.47, 2.645, 5.356], [9.212, 4.645, 10.302], [10.146, 5.051, 3.406], [11.405, 2.905, 3.81], [5.125, 1.438, 8.227], [11.771, 2.387, 6.366], [10.354, 12.623, 10.381], [7.944, 9.234, 3.393], [10.168, 2.17, 10.352], [10.286, 10.121, 3.939], [13.096, 7.339, 2.882], [9.374, 6.196, 5.479], [14.082, 12.454, 11.043], [8.413, 1.369, 12.017], [1.986, 0.184, 3.662], [12.59, 0.048, 1.393], [5.192, 9.017, 13.413], [2.221, 5.737, 8.632]], "In": [[14.451, 4.115, 1.41], [5.301, 10.623, 1.12], [7.391, 12.71, 13.468], [2.208, 2.946, 12.944], [7.479, 6.969, 10.197], [14.278, 2.514, 9.474], [7.833, 1.766, 2.164], [6.088, 6.553, 3.866], [5.77, 13.267, 5.061], [12.892, 12.823, 6.909], [0.162, 9.081, 8.19], [3.886, 9.076, 7.201], [9.943, 9.578, 7.558], [4.11, 3.496, 4.098], [11.304, 8.589, 11.02], [11.12, 10.806, 14.102], [3.274, 12.406, 12.267], [2.721, 0.967, 7.117]], "Te": [[12.553, 10.608, 9.384], [3.037, 7.486, 13.361], [12.559, 8.547, 13.467], [7.58, 8.54, 6.119], [1.201, 0.206, 12.484], [5.574, 4.486, 6.254], [2.289, 10.908, 8.633], [11.302, 11.859, 2.21], [7.226, 11.901, 2.996], [0.36, 5.106, 13.312], [9.02, 0.39, 14.405], [9.032, 4.288, 12.94], [4.801, 13.254, 0.015], [7.21, 0.344, 7.016], [1.935, 2.134, 1.359], [5.256, 1.049, 3.071], [4.199, 9.571, 3.463], [2.299, 7.104, 5.823], [5.202, 10.516, 11.255], [1.688, 2.672, 5.181], [13.7, 14.353, 4.048], [3.709, 5.484, 2.075], [8.402, 10.202, 14.107], [13.419, 4.165, 7.439], [6.1, 10.814, 7.086], [11.65, 5.941, 10.125], [1.012, 10.693, 12.554], [4.976, 3.404, 13.747], [10.89, 0.198, 8.664], [4.423, 0.242, 10.573], [1.55, 12.447, 1.531], [12.015, 2.67, 1.175], [11.59, 7.329, 6.692], [7.805, 13.45, 10.786], [0.554, 8.551, 1.669], [9.79, 0.755, 3.874], [12.45, 2.399, 11.757], [8.797, 9.596, 10.169], [0.596, 14.473, 8.612], [10.951, 6.74, 1.523], [7.836, 4.589, 2.199], [3.029, 12.991, 5.669], [9.451, 3.886, 6.876], [4.573, 7.14, 9.276], [0.554, 7.156, 10.197], [14.278, 10.22, 5.597], [2.443, 3.457, 10.028], [6.913, 7.013, 13.138], [14.1, 5.229, 3.954], [10.061, 11.858, 5.922], [11.887, 13.118, 12.648], [6.376, 3.418, 9.538]]}}, "structure_as_vasp_had_left_it": {"cubic_cell_side_angstrom": 14.517, "positions_angstrom": {"Ge": [[6.059, 2.004, 11.747], [12.298, 8.863, 4.702], [2.534, 7.596, 3.257], [2.699, 9.087, 10.838], [0.059, 0.084, 0.438], [11.921, 4.934, 12.714], [4.695, 5.71, 12.111], [14.015, 11.781, 3.178], [7.511, 2.676, 5.355], [9.22, 4.617, 10.303], [10.145, 5.359, 3.456], [11.783, 3.529, 3.819], [5.136, 1.436, 8.23], [11.775, 2.384, 6.172], [10.405, 12.628, 10.373], [7.944, 9.247, 3.429], [10.209, 2.145, 10.357], [10.294, 10.134, 4.001], [13.074, 7.432, 2.864], [9.345, 6.286, 5.613], [14.149, 12.521, 11.067], [8.463, 1.365, 12.045], [1.911, 0.128, 3.607], [11.87, 0.143, 1.972], [5.191, 9.021, 13.444], [2.195, 5.736, 8.649]], "In": [[14.497, 4.057, 1.281], [5.306, 10.63, 1.145], [7.397, 12.688, 13.466], [2.215, 2.867, 12.905], [7.491, 6.951, 10.225], [14.293, 2.452, 9.436], [7.971, 1.725, 2.278], [6.136, 6.576, 3.842], [5.812, 13.295, 5.055], [12.947, 12.811, 6.94], [0.155, 9.071, 8.21], [3.893, 9.074, 7.228], [10.008, 9.661, 7.629], [4.133, 3.463, 4.044], [11.323, 8.559, 10.995], [11.145, 10.775, 13.987], [3.272, 12.423, 12.294], [2.739, 0.947, 7.066]], "Te": [[12.547, 10.616, 9.371], [3.023, 7.504, 13.385], [12.629, 8.515, 13.427], [7.586, 8.605, 6.183], [1.211, 0.119, 12.489], [5.628, 4.454, 6.213], [2.283, 10.92, 8.638], [11.392, 11.704, 2.151], [7.261, 11.907, 2.986], [0.411, 5.088, 13.238], [9.051, 0.353, 14.444], [9.076, 4.306, 12.956], [4.814, 13.263, 0.026], [7.243, 0.355, 7.024], [1.843, 1.992, 1.288], [5.312, 1.034, 3.017], [4.217, 9.566, 3.506], [2.305, 7.053, 5.849], [5.211, 10.526, 11.282], [1.705, 2.698, 5.157], [13.673, 14.341, 4.234], [3.729, 5.483, 2.051], [8.422, 10.181, 14.147], [13.423, 4.131, 7.423], [6.082, 10.877, 7.119], [11.667, 5.912, 10.096], [1.013, 10.695, 12.567], [4.962, 3.381, 13.756], [10.965, 0.182, 8.661], [4.456, 0.239, 10.579], [1.443, 12.53, 1.494], [11.912, 2.852, 1.227], [11.617, 7.353, 6.763], [7.847, 13.472, 10.788], [0.581, 8.551, 1.692], [9.944, 0.624, 3.928], [12.494, 2.386, 11.772], [8.797, 9.596, 10.23], [0.621, 14.424, 8.58], [10.911, 6.965, 1.496], [7.933, 4.574, 2.237], [3.061, 12.985, 5.624], [9.501, 3.887, 6.858], [4.571, 7.123, 9.293], [0.541, 7.151, 10.237], [14.341, 10.219, 5.611], [2.45, 3.421, 9.985], [6.896, 6.998, 13.181], [14.043, 5.21, 3.866], [10.093, 11.925, 5.934], [11.928, 13.149, 12.652], [6.419, 3.414, 9.541]]}}, "notes_on_the_results": {"why_null": "Values of youngs_modulus_gpa, bulk_modulus_gpa and shear_modulus_gpa that aren't known to be sound are left out."}, "run_times": ["melt and quench on a learned NEP in LAMMPS, and an anneal on PET-MAD-S 1.6, 6 runs (96 to 104 atoms): 1,259 to 1,650 s each on 4 vCPUs (AMD EPYC).", "r²SCAN+rVV10 relaxation in our DFT code, 6 runs (96 to 104 atoms): 74 to 245 s each on 8 vCPUs (AMD EPYC, Intel Xeon).", "r²SCAN optical spectrum and HSE06 levels in our DFT code, 6 runs (96 to 104 atoms): 107 to 173 s each on 16 vCPUs (AMD EPYC)."]}